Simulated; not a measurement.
{"series": "Permittivity and gap: rutile TiO₂ with 1 Pb for Ti in 16 formula units, made neutral, in the lowest arrangement found, stress-free", "what_changes": "what makes it neutral", "about": "These values are gathered from the members' own records, and the series may have further members that aren't given here. A pair of members is compared in the methods that have both. The methods disagree on it if two put it in opposite orders, each by more than any stated margin, and it's otherwise too close to tell if one is within that margin. Signs are counted likewise. A percentage is null where the mean size is within the margin. Agreement between methods doesn't show that they're right.", "quantities": [{"quantity": "1000 over the mean static permittivity", "methods_and_checks": ["DFT in VASP at 0 K, in small ordered cells, from structures that the learned potential PET-MAD proposed. Each functional has its own relaxations. A ferroelectric cell's permittivity is that of one frozen domain. So a dopant or strain that makes it more polar can lower it here, and yet raise it at room temperature, by bringing the Curie point nearer. No such permittivity has a check against measurements. Of the checks against measurements that bear on such cells, r²SCAN+rVV10 passed 1 and missed 3, as the members' records say. It missed the check of changes with doping and alloying. A doped cell is one arrangement in one shape of cell, either of which can decide the sign of a change. Undoped rutile TiO₂ is much too soft here. Its permittivity in r²SCAN+rVV10 is about 270 along a and 440 along c, against a measured 90 and 167 at room temperature, and 115 and 251 at 4 K (Samara and Peercy). So it probably turns polar too readily with strain or dopants. In PBEsol even the stress-free crystal distorts, by its vibration at (½, ½, ¼), which the real one doesn't."], "members": [{"member": "1 O vacancy", "note": "By formal charges, its ions' shifts give a polarisation in µC/cm² of 10.2 in r²SCAN+rVV10, 11.9 in PBEsol and 11.4 in the LDA. Its own record lists a doubt.", "r²SCAN+rVV10": 7.2, "PBEsol": 7.2, "LDA": 7.1}, {"member": "2 F for O", "note": "By formal charges, its ions' shifts give a polarisation in µC/cm² of 1.7 in r²SCAN+rVV10, 2.5 in PBEsol and 0.3 in the LDA. Its own record lists a doubt.", "r²SCAN+rVV10": 5.8, "PBEsol": 4.4, "LDA": 6.6}, {"member": "2 Ta for Ti", "note": "As the cell repeats, its added Ta and Pb atoms form endless rows of sites under 4.7 Å apart. By formal charges, its ions' shifts give a polarisation in µC/cm² of 6.5 in r²SCAN+rVV10, 7 in PBEsol and 4.6 in the LDA. Its own record lists a doubt.", "r²SCAN+rVV10": 4.9, "PBEsol": 4.3, "LDA": 2.9}, {"member": "2 interstitial H", "note": "By formal charges, its ions' shifts give a polarisation in µC/cm² of 6.7 in r²SCAN+rVV10, 7.8 in PBEsol and 5.3 in the LDA. Its own record lists a doubt.", "r²SCAN+rVV10": 7.7, "PBEsol": 6.5, "LDA": 8.6}], "agreement": {"margin": 0.3, "all methods": {"on_each_member's_sign": {"agree": 4, "disagree": 0}, "on_each_pair's_order": {"agree": 4, "disagree": 1, "too_close_to_tell": 1}}, "PBEsol against r²SCAN+rVV10": {"on_each_member's_sign": {"agree": 4, "disagree": 0}, "on_each_pair's_order": {"agree": 4, "disagree": 1, "too_close_to_tell": 1}, "mean_difference": -0.8, "mean_absolute_difference_as_percent_of_the_mean_size": 12.5, "mean_absolute_difference_in_changes_between_members_as_percent_of_their_mean_size": 49.0}, "LDA against r²SCAN+rVV10": {"on_each_member's_sign": {"agree": 4, "disagree": 0}, "on_each_pair's_order": {"agree": 6, "disagree": 0}, "mean_difference": -0.1, "mean_absolute_difference_as_percent_of_the_mean_size": 14.8, "mean_absolute_difference_in_changes_between_members_as_percent_of_their_mean_size": 98.0}}}, {"quantity": "the permittivity between fields of ±1 MV/cm along the most polarisable axis", "methods_and_checks": ["DFT in VASP at 0 K, in small ordered cells, from structures that the learned potential PET-MAD proposed. Each functional has its own relaxations. Of the checks against measurements that bear on such cells, r²SCAN+rVV10 passed none and missed 1, as the members' records say. A doped cell is one arrangement in one shape of cell, either of which can decide the sign of a change."], "members": [{"member": "1 O vacancy", "note": "Its own record lists a doubt.", "r²SCAN+rVV10": 201.0, "PBEsol": 239.0, "LDA": 193.0}, {"member": "2 F for O", "note": "Its own record lists a doubt.", "r²SCAN+rVV10": 186.0, "PBEsol": 230.0, "LDA": 171.0}, {"member": "2 Ta for Ti", "note": "As the cell repeats, its added Ta and Pb atoms form endless rows of sites under 4.7 Å apart. The field switches it in PBEsol. Its own record lists a doubt.", "r²SCAN+rVV10": 276.0, "PBEsol": 333.0, "LDA": 256.0}, {"member": "2 interstitial H", "note": "Its own record lists a doubt.", "r²SCAN+rVV10": 158.0, "PBEsol": 193.0, "LDA": 149.0}], "agreement": {"margin": 7.7, "all methods": {"on_each_member's_sign": {"agree": 4, "disagree": 0}, "on_each_pair's_order": {"agree": 6, "disagree": 0}}, "PBEsol against r²SCAN+rVV10": {"on_each_member's_sign": {"agree": 4, "disagree": 0}, "on_each_pair's_order": {"agree": 6, "disagree": 0}, "mean_difference": 43.5, "mean_absolute_difference_as_percent_of_the_mean_size": 21.2, "mean_absolute_difference_in_changes_between_members_as_percent_of_their_mean_size": 19.5}, "LDA against r²SCAN+rVV10": {"on_each_member's_sign": {"agree": 4, "disagree": 0}, "on_each_pair's_order": {"agree": 6, "disagree": 0}, "mean_difference": -13.0, "mean_absolute_difference_as_percent_of_the_mean_size": 6.3, "mean_absolute_difference_in_changes_between_members_as_percent_of_their_mean_size": 11.4}}}, {"quantity": "the gap, in eV", "methods_and_checks": ["DFT in VASP at 0 K, in small ordered cells, from structures that the learned potential PET-MAD proposed. Each functional has its own relaxations, but for the hybrids and any G₀W₀, which are on the r²SCAN+rVV10 structures. Of the checks against measurements that bear on such cells, HSE06 passed 1 and missed none, as the members' records say. A doped cell is one arrangement in one shape of cell, either of which can decide the sign of a change."], "members": [{"member": "1 O vacancy", "note": "Its own record lists a doubt.", "r²SCAN+rVV10": 2.39, "PBEsol": 2.05, "LDA": 2.0, "HSE06": 3.43, "dielectric-dependent hybrid": 3.23}, {"member": "2 F for O", "note": "Its own record lists a doubt.", "r²SCAN+rVV10": 1.05, "PBEsol": 0.97, "LDA": 0.75, "HSE06": 1.82, "dielectric-dependent hybrid": 1.78}, {"member": "2 Ta for Ti", "note": "As the cell repeats, its added Ta and Pb atoms form endless rows of sites under 4.7 Å apart. Its own record lists a doubt.", "r²SCAN+rVV10": 0.95, "PBEsol": 0.89, "LDA": 0.57, "HSE06": 1.69, "dielectric-dependent hybrid": 1.64}, {"member": "2 interstitial H", "note": "Its own record lists a doubt.", "r²SCAN+rVV10": 1.09, "PBEsol": 0.99, "LDA": 0.78, "HSE06": 1.84, "dielectric-dependent hybrid": 1.8}], "agreement": {"margin": 0.02, "all methods": {"on_each_member's_sign": {"agree": 4, "disagree": 0}, "on_each_pair's_order": {"agree": 5, "disagree": 0, "too_close_to_tell": 1}}, "PBEsol against r²SCAN+rVV10": {"on_each_member's_sign": {"agree": 4, "disagree": 0}, "on_each_pair's_order": {"agree": 5, "disagree": 0, "too_close_to_tell": 1}, "mean_difference": -0.145, "mean_absolute_difference_as_percent_of_the_mean_size": 10.6, "mean_absolute_difference_in_changes_between_members_as_percent_of_their_mean_size": 19.7}, "LDA against r²SCAN+rVV10": {"on_each_member's_sign": {"agree": 4, "disagree": 0}, "on_each_pair's_order": {"agree": 6, "disagree": 0}, "mean_difference": -0.345, "mean_absolute_difference_as_percent_of_the_mean_size": 25.2, "mean_absolute_difference_in_changes_between_members_as_percent_of_their_mean_size": 7.8}, "HSE06 against r²SCAN+rVV10": {"on_each_member's_sign": {"agree": 4, "disagree": 0}, "on_each_pair's_order": {"agree": 5, "disagree": 0, "too_close_to_tell": 1}, "mean_difference": 0.825, "mean_absolute_difference_as_percent_of_the_mean_size": 60.2, "mean_absolute_difference_in_changes_between_members_as_percent_of_their_mean_size": 21.1}, "dielectric-dependent hybrid against r²SCAN+rVV10": {"on_each_member's_sign": {"agree": 4, "disagree": 0}, "on_each_pair's_order": {"agree": 5, "disagree": 0, "too_close_to_tell": 1}, "mean_difference": 0.742, "mean_absolute_difference_as_percent_of_the_mean_size": 54.2, "mean_absolute_difference_in_changes_between_members_as_percent_of_their_mean_size": 10.8}}}]}